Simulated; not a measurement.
{"formula": "CuRhSnS4", "space_group": "Imma", "property": "surface energy and band edges", "of": {"face": "(0 1 1)", "terminations": ["Sn, with Cu at 0.70 Å beneath it as cut", "Cu, with 4 S at 0.88 Å beneath it as cut"]}, "method": {"name": "r²SCAN on a slab, with HSE06 for the band edges that are marked so", "program": "dft", "known_error": "In our tests on ten faces, ionisation energies were on average 0.4 eV off in HSE06 and 0.8 in r²SCAN, and up to 1.1 and 1.7 too low (MgO), and seven faces' affinities 0.3 and 0.4 eV off on average, and up to 0.9 and 1.2; the surface energy is untested."}, "notes": ["The band edges given are the crystal's own.", "The surface stress is rough: in our test on one face of a metal, it went from 0.8 to 1.9 N/m with the mesh and the thickness.", "The cut breaks 6.7 Sn–S (2.53 to 2.55 Å) and 4.5 Cu–S (2.33 Å) bonds per nm², for the two new faces together.", "The slab's two sides differ, so its energy and stress are their means, and any pair of numbers is in the order of the terminations.", "The slab is bare and stoichiometric. A learned potential (PET-OMat) chose its cut and starting positions, from which r²SCAN relaxed it, with its middle held. A reconstruction may have been missed.", "The values leave out spin–orbit coupling.", "The remaining notes are on the crystal's structure and ground state.", "r²SCAN puts Cu's and Ag's filled d levels too high, so such a compound's gap is typically 0.6 to 1.1 eV too narrow, and can close."], "caution": "Some of these results are doubtful; see the notes after them.", "structure": {"cell": {"a": 7.175, "b": 7.209, "c": 10.108}, "sites": [["Cu", "4e", 0, 0.25, 0.6304], ["Rh", "4c", 0.25, 0.25, 0.25], ["Sn", "4a", 0, 0, 0], ["S", "8h", 0, 0.0265, 0.2498], ["S", "8i", 0.2487, 0.25, 0.4864]], "relaxed_in": "r²SCAN", "starting_structure": "a calculated one from the Alexandria database", "slab": {"atoms": 42, "thickness_A": 17.6, "surface_cell": {"a": 7.17, "b": 7.17, "gamma": 119.9}}}, "values": {"mean_surface_energy_J_per_m2": 0.57, "ionisation_energy_eV": [4.41, 6.29], "electron_affinity_eV": [3.56, 5.44], "ionisation_energy_hse06_eV": [4.9, 6.75], "electron_affinity_hse06_eV": [3.34, 5.19], "work_function_eV": [4.39, 6.27], "mean_tensile_surface_stress_averaged_over_directions_N_per_m": 0.2, "outer_atoms_move_out_from_slab_middle_A": [{"Sn": 0.18}, {"Cu": -0.97}]}, "ground_state": {"method": "r²SCAN", "program": "dft", "energy_above_hull_meV_per_atom": 0, "magnetic_order": "none"}, "notes_on_the_results": {"notes": ["The slab has no gap, because its faces have states of their own or charge passes between them. Moments or a larger reconstruction could open a gap and lower the energy.", "The band edges in HSE06 rest on its gap for the crystal, of 1.56 eV. In our tests on eight semiconductors of Ru or Ir, HSE06's gaps were 0.3 eV wider than measured on average, and r²SCAN's were the nearer in six.", "HSE06 was run on a mesh that is coarse for a slab with no gap, so its band edges are less sure.", "Another cut of this face gives 0.57 J/m²."]}, "run_times": {"this_property": ["The learned potential PET-OMat, first guess at the structure, which DFT may not use (14 atoms): 14 s on 4 vCPUs (AMD EPYC).", "The learned potential PET-OMat, screening and relaxations of candidate slabs, 3 runs (at most 128 atoms): from 86 s (1 face) to 7.5 min (12 faces) on 16 vCPUs, summing to 10 min.", "r²SCAN single point, 24 runs: from 13 s (28 atoms, 56 k-points) to 3.5 min (112 atoms, 32 k-points, cell with vacuum) on 16 vCPUs, summing to 29 min.", "r²SCAN single point, 5 runs: from 15 s (14 atoms, 96 k-points) to 47 s (42 atoms, 9 k-points, cell with vacuum) on 4 vCPUs (AMD EPYC), summing to 2.5 min.", "r²SCAN relaxation in a fixed cell, 10 runs (cell with vacuum): from 24 s (28 atoms, 16 k-points, 6 steps) to 3.1 min (112 atoms, 8 k-points, 7 steps) on 16 vCPUs (AMD EPYC), summing to 13 min.", "HSE06 single point with band energies (14 atoms, 4×4×4 k-mesh, bands at 5 k-points): 49 s on 16 vCPUs (AMD EPYC).", "r²SCAN single point with band energies (14 atoms, 4×4×4 k-mesh, bands at 1 k-point): 10 s on 4 vCPUs (AMD EPYC).", "r²SCAN single point with band energies, 2 runs (cell with vacuum): 64 s (56 atoms, 16 k-points, bands at 16 k-points) and 4.3 min (112 atoms, 8 k-points, bands at 17 k-points) on 16 vCPUs (AMD EPYC).", "HSE06 single point, 4 runs (cell with vacuum): from 77 s (28 atoms, 9 k-points) to 12 min (84 atoms, 6 k-points) on 16 vCPUs, summing to 20 min.", "Together these used 21 vCPU-hours.", "These runs were for 6 cuts of its faces together."]}}